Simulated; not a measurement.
{"formula": "LaRh3B", "space_group": "Pm-3m", "property": "surface energy and work function", "of": {"face": "(1 1 0)", "terminations": ["2 Rh, with LaRhB at 1.51 Å beneath it as cut", "LaRhB, with 2 Rh at 1.51 Å beneath it as cut"]}, "method": {"name": "r²SCAN on a slab", "program": "dft", "known_error": "In our r²SCAN tests on four faces of Fe and Ni, work functions were 0.25 to 1.0 eV too low, and Fe's mean surface energy matched measurement; other magnets' are untested."}, "notes": ["The slab was started in the crystal's magnetic order, and no other was tried at the face.", "The surface stress is rough: in our test on one face of a metal, it went from 0.8 to 1.9 N/m with the mesh and the thickness.", "The cut breaks 23.4 La–Rh (3.01 Å), 23.4 Rh–Rh (3.01 Å) and 7.8 Rh–B (2.13 Å) bonds per nm², for the two new faces together.", "The slab's two sides differ, so its energy and stress are their means, and any pair of numbers is in the order of the terminations.", "The slab is bare and stoichiometric. A learned potential (PET-OMat) chose its cut and starting positions, from which r²SCAN relaxed it, with its middle held. A reconstruction may have been missed, and no other thickness was tried."], "caution": "The crystal's structure or ground state is in some doubt; see the notes after the results.", "values": {"mean_surface_energy_J_per_m2": 1.92, "work_function_eV": [3.96, 2.82], "mean_tensile_surface_stress_averaged_over_directions_N_per_m": 1.4, "outer_atoms_move_out_from_slab_middle_A": [{"Rh": -0.19}, {"Rh": -0.26, "B": -0.07, "La": 0.0}]}, "structure": {"cell": {"a": 4.258}, "sites": [["La", "1a", 0, 0, 0], ["Rh", "3c", 0, 0.5, 0.5], ["B", "1b", 0.5, 0.5, 0.5]], "relaxed_in": "r²SCAN", "starting_structure": "a measured one from the Crystallography Open Database", "slab": {"atoms": 20, "thickness_A": 12.0, "surface_cell": {"a": 4.26, "b": 6.02, "gamma": 90.0}}}, "ground_state": {"method": "r²SCAN", "program": "dft", "energy_above_hull_meV_per_atom": 0, "magnetic_order": "ferromagnetic", "kind_of_order_is_decided_in_this_method": false}, "notes_on_the_results": {"notes": ["Another cut of this face gives 1.81 J/m².", "The remaining notes are on the crystal's structure and ground state.", "The magnetic order is undecided, since the lowest states are too close to rank with confidence. DFT often gives a metal weak moments that the real one lacks, so this one's may not be real."]}, "run_times": {"this_property": ["The learned potential PET-OMat, first guess at the structure, which DFT may not use (5 atoms): 13 s on 4 vCPUs (Intel Xeon).", "The learned potential PET-OMat, screening and relaxations of candidate slabs, 3 runs (at most 96 atoms): from 30 s (1 face) to 96 s (7 faces) on 16 vCPUs (AMD EPYC), summing to 2.8 min.", "r²SCAN relaxation in a fixed cell, 6 runs (spin-polarised, cell with vacuum): from 23 s (15 atoms, 81 k-points, 5 steps) to 3.4 min (50 atoms, 24 k-points, 5 steps) on 16 vCPUs (AMD EPYC), summing to 11 min.", "r²SCAN single point, 8 runs: from 20 s (10 atoms, 1,386 k-points) to 2.4 min (50 atoms, 54 k-points, spin-polarised, cell with vacuum) on 16 vCPUs (AMD EPYC), summing to 8.4 min.", "r²SCAN single point, 3 runs (5 atoms, spin-polarised): from 28 s (2,187 k-points) to 74 s (2,574 k-points) on 4 vCPUs (AMD EPYC), summing to 2.2 min.", "Together these used 6.0 vCPU-hours.", "These runs were for 5 cuts of its faces together."]}}